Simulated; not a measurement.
{"material": "amorphous Zr₅₄Cu₄₆", "nominal_atomic_percent": {"Cu": 46.0, "Zr": 54.0}, "how_its_cells_were_made": "The learned potential PET-MAD-S 1.6 cooled 6 melts of about 100 atoms (starting temperature 1800 to 1900 K) at 14 to 15 K/ps, with its pressure corrected to DFT's, to 45% of their starting temperature, and then to 300 K in a few ps. VASP, in r²SCAN at one k-point, without spin, then relaxed each glass's atoms and volume at 0 K. So fast a quench leaves more disorder than a real glass has, and the composition may really crystallise or unmix.", "cell": "Number 6 of 6. One cell's values scatter about the glass's.", "atoms_in_the_cell": {"Cu": 46, "Zr": 54}, "structure": {"method": "A learned potential's quench, relaxed in r²SCAN by VASP.", "cubic_cell_side_angstrom": 12.121, "positions_angstrom": {"Cu": [[4.17, 10.9, 5.06], [1.19, 0.09, 11.98], [4.87, 9.38, 8.52], [9.72, 8.45, 5.38], [8.05, 3.87, 5.51], [1.91, 5.48, 7.81], [9.15, 2.83, 3.58], [10.81, 6.04, 1.7], [6.66, 3.29, 3.46], [11.51, 4.54, 7.83], [2.12, 7.34, 6.14], [2.81, 5.85, 10.04], [6.02, 11.55, 1.75], [5.2, 7.61, 0.65], [10.05, 11.24, 1.91], [6.92, 0.29, 11.52], [0.15, 5.14, 11.79], [7.37, 6.5, 8.39], [5.44, 3.18, 5.82], [3.67, 5.1, 5.95], [2.9, 9.83, 7.01], [2.22, 7.96, 8.58], [11.92, 6.91, 7.0], [12.09, 9.16, 9.46], [3.11, 2.54, 5.59], [7.43, 7.63, 1.51], [10.29, 1.09, 7.89], [9.31, 3.31, 7.81], [3.7, 11.41, 2.71], [11.04, 4.38, 3.7], [5.37, 2.15, 10.16], [1.1, 2.65, 4.11], [9.81, 0.33, 4.28], [8.56, 5.67, 0.42], [3.83, 0.13, 11.93], [5.66, 1.57, 7.66], [5.57, 6.5, 2.98], [0.48, 2.5, 0.01], [7.41, 7.85, 4.04], [11.58, 0.01, 6.14], [9.98, 10.62, 9.8], [1.28, 3.94, 9.79], [4.08, 7.94, 10.54], [5.14, 11.93, 9.52], [0.94, 11.17, 2.16], [1.5, 8.11, 11.1]], "Zr": [[2.85, 9.73, 0.83], [7.93, 0.89, 9.09], [0.23, 11.85, 8.87], [10.22, 0.7, 11.58], [11.39, 10.28, 4.07], [3.91, 3.82, 3.2], [10.18, 3.58, 0.88], [1.69, 0.2, 4.8], [7.71, 10.72, 4.13], [9.68, 8.51, 2.46], [8.62, 5.5, 3.22], [0.6, 7.93, 1.61], [1.04, 2.38, 7.4], [5.46, 4.93, 10.56], [10.21, 7.59, 11.63], [3.29, 0.28, 7.46], [9.73, 8.12, 8.62], [0.33, 9.48, 6.72], [5.36, 10.1, 11.65], [5.36, 9.14, 2.81], [2.45, 1.43, 1.94], [11.73, 10.17, 11.98], [10.76, 2.6, 5.66], [8.25, 10.18, 0.22], [4.62, 6.64, 8.14], [11.88, 7.12, 4.21], [5.21, 1.04, 4.16], [0.14, 6.46, 9.55], [1.04, 4.85, 5.45], [8.16, 1.08, 2.0], [10.96, 2.82, 9.9], [1.03, 4.51, 2.12], [6.18, 11.2, 6.83], [11.49, 1.39, 2.47], [9.39, 5.34, 9.89], [2.67, 10.34, 9.89], [9.54, 5.82, 6.35], [9.3, 10.79, 6.91], [4.58, 8.28, 5.64], [7.09, 7.45, 10.85], [7.35, 10.0, 9.37], [2.91, 6.65, 3.49], [3.05, 3.51, 11.93], [7.87, 1.35, 5.86], [2.18, 9.4, 4.01], [6.17, 5.69, 5.37], [2.41, 1.38, 10.08], [7.91, 2.99, 11.25], [5.37, 1.95, 0.99], [6.88, 3.97, 8.12], [7.33, 8.38, 6.63], [3.05, 6.34, 0.47], [3.76, 3.58, 8.28], [6.18, 4.87, 1.17]]}}, "density": {"method": "The volume that VASP's r²SCAN gave after the learned potential's quench.", "known_error": "Against 31 measured amorphous metals it was 3% high on average, and its root-mean-square error in a change was 9%.", "g_per_cm3": 7.32}, "resistivity": {"method": "Calculated by the Kubo–Greenwood formula, in r²SCAN without spin, by our plane-wave PAW DFT code, at 500 eV on a shifted 3×3×3 mesh. The formula's delta function is broadened to a half-width of 0.1 eV at 1/e of its height. The conductivity is averaged over the axes. The structure is VASP's relaxed one, with no thermal motion, so the temperature enters only by the Fermi function. Spin–orbit coupling, localisation beyond the cell, and a real sample's impurities, voids and surfaces are left out.", "known_error": "It narrowly missed our bar on 93 measured amorphous metals with under 40% of Mn, Fe and Co. It was about 10% low on average, and the root-mean-square error of the logarithm was 26% (32% among films), against 53% for one constant. By a split made afterwards, the 71 that are based on transition metals give 21% against 28%, with 83% of clearly different pairs in the right order, where our bar is 85%. All ten that measure over 300 µΩ cm came out at 0.4 to 0.7 of that. Only one of the 93 held nitrogen, and none was a boride or phosphide of an early transition metal.", "at_300_k_microohm_cm": 177.0, "at_other_broadenings_microohm_cm": {"0.05 eV": 184.0, "0.2 eV": 163.0, "0.4 eV": 156.0}, "notes_on_the_results": {"cautions": ["Among the checked alloys that were calculated at 100 to 200 µΩ cm, one constant did as well as this method (22%), so a small difference from another such alloy may not be real."]}}, "density_of_states": {"method": "Our sums over the same levels, in r²SCAN without spin, by our plane-wave PAW DFT code, each broadened by exp(−x²/s²) with s = 0.15 eV, and counting both spins.", "known_error": "It wasn't checked against measurements. A measured Sommerfeld coefficient is larger than the bare one, by the electrons' coupling to vibrations and spins.", "at_the_fermi_level_per_ev_and_atom": 0.82}, "run_times": ["r²SCAN ground state and Kubo–Greenwood sums in our DFT code (100 atoms): 347 s on 16 vCPUs (AMD EPYC)."]}